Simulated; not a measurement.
{"formula": "La2Co2SiC", "space_group": "Immm", "property": "Bader charges", "method": {"name": "r²SCAN, with Bader's analysis of the density", "program": "our DFT code", "known_error": "In our tests on over 100 crystals, our DFT code's and VASP's mean charges of an element differed by 0.01 e in the median, and by about 0.3 e at most, in perchlorates, where our DFT code's match a calculation with all the electrons."}, "notes": ["A Bader charge is not an oxidation state: in a salt it's usually smaller, and in an alloy it also counts how the atoms share the space.", "Our own script averages the atoms' charges, and gives any maximum of the density on a bond between two like atoms of a non-metal or metalloid to those atoms.", "Electrons between the atoms, as in an electride, count as an atom's unless the density has a maximum there.", "The remaining notes are on the crystal's structure and ground state.", "r²SCAN puts the magnetic metals Cr, Fe and Co too low in energy beside many of their compounds, so one that has been made can seem unstable, most of all where that element is among its competing phases.", "r²SCAN can give a metal moments that are too large, or that the real one lacks, and can choose the wrong order."], "values": {"mean_charges_e": {"La": 1.44, "Co": -0.43, "Si": -0.62, "C": -1.39}, "mean_basin_volumes_Å3": {"La": 22.5, "Co": 15.5, "Si": 21.5, "C": 12.7}}, "structure": {"cell": {"a": 4.019, "b": 5.975, "c": 9.189}, "sites": [["La", "4i", 0, 0, 0.3102], ["Co", "4g", 0, 0.2035, 0], ["Si", "2b", 0, 0.5, 0.5], ["C", "2d", 0.5, 0, 0.5]], "relaxed_in": "r²SCAN", "starting_structure": "a guess, made by putting other elements into another crystal's structure, and relaxing or resizing it with learned potentials"}, "ground_state": {"method": "r²SCAN", "program": "our DFT code", "energy_above_hull_meV_per_atom": 6, "magnetic_order": "antiferromagnetic"}, "run_times": {"this_property": ["Our DFT code, r²SCAN single point with Bader charges (12 atoms, 432 k-points, spin-polarised): 90 s on 16 vCPUs (AMD EPYC)."]}}